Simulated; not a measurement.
{"formula": "Sr2ScPt4Sn3", "space_group": "P-4m2", "property": "relaxed structure and formation energy", "method": {"name": "r²SCAN", "program": "our DFT code", "known_error": "On alloys and other crystals with few anions or none in our tests, it missed measured formation enthalpies by 0.05 eV per atom and volumes by 1.5% on average. Its competing phases and elements may have used any of our builds. Put on one zero, their energies agreed within 0.13 meV per atom in nine of ten, but about one magnetic run in fifty ended in another state."}, "notes": ["A learned potential took the relaxation's first steps, and DFT finished it. No distortion of lower symmetry was looked for, except any that an order of spins or orbitals brings, so the crystal may be unstable against one.", "The values with spin–orbit coupling rest on a further run, with no atom moved. All the others leave it out. In our tests on six compounds, our DFT code and VASP differed by 0.01 eV per atom on average in the coupling's effect on the formation energy.", "The hull is built from a list of measured and predicted phases of these elements, in the same method. Most of those were relaxed by a learned potential and then loosely by DFT, which in a few left the potential's cell as it was.", "In our tests the cohesive energies of 22 transition metals missed by 0.4 eV per atom on average, and a compound carries its elements' errors in proportion.", "The states at the Fermi level are averaged over about 0.1 eV.", "A label such as Pt1 counts that element's sites, in the structure's order.", "Our list of phases has no other structure of this formula, so none was compared.", "r²SCAN puts grey tin, the reference for Sn, about 0.1 eV per atom too far below white tin, the metal (against the real difference in Mehl et al., arXiv:2010.07168). So a metal's formation energy can be about 0.1 eV too high for each Sn atom, as our fit to measured intermetallics also finds, with a wide scatter. That changes its energy above the hull only where elemental Sn is a competing phase."], "structure": {"cell": {"a": 4.577, "c": 11.021}, "sites": [["Sr", "2g", 0, 0.5, 0.262], ["Sc", "1a", 0, 0, 0], ["Pt", "1c", 0.5, 0.5, 0.5], ["Pt", "1d", 0, 0, 0.5], ["Pt", "2g", 0, 0.5, 0.8651], ["Sn", "1b", 0.5, 0.5, 0], ["Sn", "2g", 0, 0.5, 0.6253]], "relaxed_in": "r²SCAN", "before_relaxation": {"source": "a calculated one from the Alexandria database", "space_group": "P-4m2", "cell": {"a": 4.604, "c": 11.112}, "sites": [["Sr", "2g", 0, 0.5, 0.2628], ["Sc", "1a", 0, 0, 0], ["Pt", "1c", 0.5, 0.5, 0.5], ["Pt", "1d", 0, 0, 0.5], ["Pt", "2g", 0, 0.5, 0.8653], ["Sn", "1b", 0.5, 0.5, 0], ["Sn", "2g", 0, 0.5, 0.6254]]}}, "values": {"formation_energy_eV_per_atom": -0.939, "energy_above_hull_meV_per_atom": 46, "cohesive_energy_eV_per_atom": 4.95, "band_gap_eV": 0.0, "states_at_fermi_level_per_eV_per_atom": 0.5, "unenhanced_sommerfeld_coefficient_mJ_per_K2_per_mol_of_atoms": 1.19, "density_g_per_cm3": 9.76, "volume_Å3_per_atom": 23.09, "magnetic_order": "none", "formation_energy_with_spin_orbit_eV_per_atom": -0.911, "band_gap_with_spin_orbit_eV": 0.0, "states_at_fermi_level_with_spin_orbit_per_eV_per_atom": 0.51, "dimensions_of_bonding": 3, "is_polar": false, "nearest_neighbours_Å": {"Pt–Sn": 2.64, "Sc–Pt": 2.73, "Sr–Sn": 3.47}, "neighbours": {"Sr": "6 Sn (4 at 3.47 and 2 at 3.68 Å), 8 Pt (4 at 3.48 and 4 at 3.53 Å) and 2 Sc at 3.68 Å [1 more Sn at 4.00 Å]", "Sc": "4 Pt at 2.73 Å, 4 Sn at 3.24 Å and 4 Sr at 3.68 Å [distorted cuboctahedron]", "Pt1 and Pt2": "4 Sn at 2.67 Å, 4 Pt at 3.24 Å and 4 Sr at 3.48 Å", "Pt3": "3 Sn (1 at 2.64 and 2 at 2.73 Å), 2 Sc at 2.73 Å and 4 Sr at 3.53 Å", "Sn1": "4 Pt at 2.73 Å, 4 Sc at 3.24 Å and 4 Sr at 3.68 Å [distorted cuboctahedron]", "Sn2": "5 Pt (1 at 2.64 and 4 at 2.67 Å) and 4 Sr at 3.47 Å [1 more Sr at 4.00 Å]"}, "lowest_mixture_of_other_formulas": [{"formula": "SrPtSn", "space_group": "Pnma", "share_of_atoms": 0.45, "formation_energy_eV_per_atom": -0.934, "structure_is_from": "the Materials Project"}, {"formula": "SrPt2Sn2", "space_group": "P2_1/m", "share_of_atoms": 0.25, "formation_energy_eV_per_atom": -0.862, "structure_is_from": "OQMD"}, {"formula": "ScPt2", "space_group": "I4_1/amd", "share_of_atoms": 0.15, "formation_energy_eV_per_atom": -1.218, "structure_is_from": "Alexandria"}, {"formula": "ScPtSn", "space_group": "F-43m", "share_of_atoms": 0.15, "formation_energy_eV_per_atom": -1.107, "structure_is_from": "OQMD"}], "energy_above_that_mixture_meV_per_atom": 46}, "notes_on_the_results": {"notes": ["The formation energy is relative to fcc Sr (ferromagnetic in r²SCAN, unlike the real metal; the moments lower that metal by about 8 meV per Sr atom), hcp Sc (ferromagnetic in r²SCAN, unlike the real metal; the moments lower that metal by about 40 meV per Sc atom), fcc Pt and grey Sn.", "The ScPtSn in the mixture lies 28 meV per atom below a measured form, which is in space group P-62c (COD 7222598).", "No lower state came from starting with parallel spins."]}, "run_times": {"relaxation_and_ground_state": ["The learned potential PET-MAD, first guess at the structure, which DFT may not use (10 atoms): 14 s on 4 vCPUs (AMD EPYC).", "Our DFT code, r²SCAN single point, 5 runs (10 atoms): from 9 s (128 k-points, light settings) to 23 s (384 k-points) on 4 vCPUs (AMD EPYC), summing to 85 s.", "Our DFT code, r²SCAN relaxation (10 atoms, 192 k-points, 6 steps): 10 s on 16 vCPUs (AMD EPYC).", "Our DFT code, r²SCAN single point with band energies (10 atoms, 196 k-points, bands at 111 k-points): 15 s on 16 vCPUs (AMD EPYC).", "Our DFT code, r²SCAN single point with density of states (10 atoms, 147 k-points, 1,176-point k-mesh for the density of states): 25 s on 16 vCPUs (AMD EPYC).", "Our DFT code, r²SCAN+SOC single point with density of states (10 atoms, 147 k-points, 1,176-point k-mesh for the density of states): 50 s on 16 vCPUs (AMD EPYC).", "Together these used 33 vCPU-minutes."]}}